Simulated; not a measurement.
{"formula": "C14H19NO5", "space_group": "P1", "property": "Bader charges", "method": {"name": "r²SCAN+rVV10, with Bader's analysis of the density", "program": "our DFT code", "known_error": "In our tests on over 100 crystals, our DFT code's and VASP's mean charges of an element differed by 0.01 e in the median, and by about 0.3 e at most, in perchlorates, where our DFT code's match a calculation with all the electrons."}, "notes": ["Sites are numbered by element in the order of the structure's list, and are given only where an element's atoms differ by 0.05 e or more.", "A Bader charge is not an oxidation state: in a salt it's usually smaller, and in an alloy it also counts how the atoms share the space.", "Our own script averages the atoms' charges, and gives any maximum of the density on a bond between two like atoms of a non-metal or metalloid to those atoms.", "The remaining notes are on the crystal's structure and ground state.", "In a crystal of molecules, the gap in r²SCAN+rVV10 was typically 35 to 45% narrower than by G₀W₀ in our tests."], "values": {"mean_charges_e": {"C": 0.4, "H": 0.08, "O": -1.19, "N": -1.2}, "charges_of_unlike_sites_e": {"C1": 0.5, "C2": -0.03, "C3": 1.49, "C4": -0.04, "C5": 0.8, "C6": 0.1, "C7": -0.02, "C8": -0.03, "C9": 1.7, "C10": 0.02, "C11": -0.01, "C12": 0.34, "C13": 0.42, "C14": 0.4, "H1": 0.02, "H2": 0.0, "H3": 0.01, "H4": 0.06, "H5": 0.03, "H6": 0.02, "H7": 0.01, "H8": 0.08, "H9": 0.03, "H10": 0.01, "H11": 0.66, "H12": 0.0, "H13": 0.11, "H14": 0.12, "H15": 0.08, "H16": 0.06, "H17": 0.02, "H18": 0.16, "H19": 0.02, "O1": -1.14, "O2": -1.11, "O3": -1.23, "O4": -1.23, "O5": -1.24}, "mean_basin_volumes_Å3": {"C": 8.4, "H": 6.2, "O": 15.4, "N": 10.6}}, "structure": {"cell": {"a": 7.032, "b": 7.26, "c": 8.019, "alpha": 103.62, "beta": 116.98, "gamma": 97.4}, "sites": [["C", "1a", 0, 0, 0], ["C", "1a", 0.0095, 0.7463, 0.3825], ["C", "1a", 0.1147, 0.5617, 0.919], ["C", "1a", 0.127, 0.0521, 0.8998], ["C", "1a", 0.2127, 0.8416, 0.2082], ["C", "1a", 0.2327, 0.7936, 0.3912], ["C", "1a", 0.3286, 0.6169, 0.4066], ["C", "1a", 0.3947, 0.9739, 0.5731], ["C", "1a", 0.6775, 0.7446, 0.9495], ["C", "1a", 0.7144, 0.2547, 0.3996], ["C", "1a", 0.744, 0.3779, 0.5802], ["C", "1a", 0.8702, 0.784, 0.911], ["C", "1a", 0.9214, 0.2527, 0.4314], ["C", "1a", 0.968, 0.4434, 0.7105], ["H", "1a", 0.0117, 0.04, 0.747], ["H", "1a", 0.0352, 0.7197, 0.5189], ["H", "1a", 0.2171, 0.4832, 0.2817], ["H", "1a", 0.2317, 0.2032, 0.9774], ["H", "1a", 0.2322, 0.9543, 0.897], ["H", "1a", 0.3321, 0.1037, 0.57], ["H", "1a", 0.3528, 0.5893, 0.5421], ["H", "1a", 0.3728, 0.8565, 0.2136], ["H", "1a", 0.4216, 0.9449, 0.7084], ["H", "1a", 0.4868, 0.6427, 0.4094], ["H", "1a", 0.4685, 0.5351, 0.932], ["H", "1a", 0.5552, 1.0091, 0.5808], ["H", "1a", 0.5602, 0.1769, 0.264], ["H", "1a", 0.6161, 0.4076, 0.6127], ["H", "1a", 0.8038, 0.7264, 0.7511], ["H", "1a", 0.8929, 0.0958, 1.0022], ["H", "1a", 0.8948, 0.6131, 0.2587], ["H", "1a", 0.9836, 0.1808, 0.3405], ["H", "1a", 0.932, 0.867, 0.3696], ["O", "1a", 0.0771, 0.3644, 0.6194], ["O", "1a", 0.145, 0.0174, 0.2028], ["O", "1a", 0.3031, 0.5404, 1.0117], ["O", "1a", 0.5929, 0.5541, 0.9017], ["O", "1a", 0.6088, 0.8742, 1.0105], ["N", "1a", 0.0439, 0.6936, 1.0124]], "relaxed_in": "r²SCAN+rVV10", "starting_structure": "a measured one from the Crystallography Open Database"}, "ground_state": {"method": "r²SCAN+rVV10", "program": "our DFT code", "energy_above_hull_meV_per_atom": 184, "magnetic_order": "none"}, "notes_on_the_results": {"notes": ["The basins leave out 5% of the cell, where the density is under 0.001 electrons per bohr³.", "The remaining notes are on the crystal's structure and ground state.", "Its volume ends 8% smaller than in the measured structure from which it began. The calculation leaves out thermal and zero-point expansion."]}, "run_times": {"this_property": ["Our DFT code, r²SCAN+rVV10 single point with Bader charges (39 atoms, 150 k-points): 28 s on 16 vCPUs (AMD EPYC)."]}}